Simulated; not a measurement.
{"material": "Ni₃Si on ZnO(000-1)", "family": "contacts to zinc oxide and gallium oxide", "design": {"semiconductor": "ZnO", "face": "(000-1)", "contact": "Ni3Si"}, "name": "Ni₃Si on ZnO(000-1)", "semiconductor": "ZnO", "semiconductor_face": "(000-1)", "contact": "Ni3Si", "contact_structure": "Cu₃Au type", "contact_space_group": "Pm-3m", "spin": "none, so any magnetic order is left out", "terminating_element": null, "segregated_element": null, "method": "Periodic cells of alternating semiconductor and contact, each with two interfaces and its own orientation of the contact, which takes the strain. The learned potential PET-MAD chose each cell's endings and arrangement. Our DFT code then relaxed all but the semiconductor's middle in r²SCAN (PAW, 480 eV). A barrier joins r²SCAN's Fermi level to the bulk's HSE06 band edges through the electrostatic potential in that middle, with spin–orbit coupling in the valence edge. It is the named face's, and the interface energy is the mean of that face's and the opposite one's. The interface energy is against the bulk semiconductor and the strained contact, whose strain energy is the learned potential's, at the chemical potentials given, which are in the middle of any range that is left free, and against the pure element for any added atoms. That with no reservoir has each cell at the potentials that favour it least, of those that the two crystals allow. A relaxation has settled once its forces are under 0.12 eV/Å and the next step promises under 0.03 eV, or once they are under 0.35 eV/Å and two steps have gained under 0.03 eV.", "check_against_measurements": {"summary": "This method failed its comparison with measurements on such contacts. Against published electron barriers of 28 contacts on ZnO and β-Ga₂O₃, it was 0.57 eV off (root mean square), and 0.28 eV too low on average. The difference between two contacts was 0.75 eV off, which is worse than the 0.25 eV of predicting none, as it makes barriers vary with the metal far more than measured ones do. Compounds and interface energies are unchecked. That comparison came before the search was made to favour stoichiometric faces, and a rerun of most of its cases was still worse than predicting none. The calculated gaps of ZnO and β-Ga₂O₃ are only 2.50 and 4.19 eV, against a measured 3.35 (as quoted in Allen's thesis, University of Canterbury, 2008) and 4.88 (as quoted by Mock et al., Physical Review B 96, 245205, 2017), so hole barriers are probably too low. So these values are this method's, and aren't known to be a real contact's.", "properties": {}}, "notes": ["with one cell, the barrier is that of the arrangement found, and another search could give a different one", "on this polar face the barrier is rough, as the potential's slope in the semiconductor's middle is followed in a straight line to the face", "every interface is clean and at 0 K; the search lets the outer 3 to 4 Å of each crystal mix, which for a reactive metal can take up most or all of the contact, as that may be only 11 Å thick", "the search is short and can miss the lowest arrangement, and the barriers have no image lowering or band bending", "the k-mesh is shifted to leave out the zone's centre, so states at a band's very edge aren't sampled; a negative barrier means that the Fermi level lies in the band, and its size is rough", "VASP supplied the band edges' small steps from the k-mesh to the true extrema, and the spin–orbit shift", "in choosing the cells, any more or less O than a stoichiometric face has was priced at whichever end of the semiconductor's range of chemical potentials favours it least", "the search could add or remove outer atoms, so the element that meets the contact needn't be the one that usually ends this face"], "caution": "Some of these results are doubtful; see the notes after them.", "electron_barrier_eV": -0.72, "hole_barrier_eV": 3.22, "hse06_band_gap_eV": 2.5, "interface_energy_J_per_m2": 1.47, "interface_energy_with_no_reservoir_J_per_m2": 1.91, "values_are": "means over the cells", "cells_without_a_result": 0, "barrier_standard_error_eV": 0.27, "barrier_standard_error_is": "from the 0.27 eV by which such a contact's cells usually scatter", "chemical_potentials_against_the_elements_eV": {"Zn": -1.64, "O": -1.64, "Ni": -0.29, "Si": -0.87}, "cells": [{"contact_face": "(111)", "contact_strains_percent": [1.0, 1.0], "area_angstrom2": 63.6, "formula": "Ni57O63Si23Zn63", "electron_barrier_eV": -0.72, "hole_barrier_eV": 3.22, "interface_energy_J_per_m2": 1.47, "rough_electron_barrier_at_the_opposite_face_eV": 0.35, "k_mesh": [4, 4, 1], "largest_force_eV_per_angstrom": 0.05, "relaxation_settled": true, "thickest_mixed_layer_angstrom": 0.2, "contact_atoms": 80, "contact_atoms_over_3.6_angstrom_from_the_semiconductors": 54, "structure_from_the_learned_potential": {"lattice_angstrom": [[6.478, 5.61, 0.0], [-8.097, 2.805, 0.0], [-1.625, 2.78, 37.468]], "species": ["Ni", "Ni", "Ni", "Si", "Si", "Ni", "Ni", "Ni", "Ni", "Ni", "Ni", "Si", "Si", "Si", "Si", "Ni", "Ni", "Ni", "Ni", "Ni", "Ni", "Ni", "Ni", "Ni", "Zn", "Zn", "Zn", "Zn", "Si", "Zn", "Zn", "Zn", "O", "O", "O", "O", "O", "O", "O", "Zn", "Zn", "Zn", "Zn", "Zn", "Zn", "Zn", "O", "O", "O", "O", "O", "O", "O", "Zn", "Zn", "Zn", "Zn", "Zn", "Zn", "Zn", "O", "O", "O", "O", "O", "O", "O", "Zn", "Zn", "Zn", "Zn", "Zn", "Zn", "Zn", "O", "O", "O", "O", "O", "O", "O", "Zn", "Zn", "Zn", "Zn", "Zn", "Zn", "Zn", "O", "O", "O", "O", "O", "O", "O", "Zn", "Zn", "Zn", "Zn", "Zn", "Zn", "Zn", "O", "O", "O", "O", "O", "O", "O", "Zn", "Zn", "Zn", "Zn", "Zn", "Zn", "Zn", "O", "O", "O", "O", "O", "O", "O", "Zn", "Zn", "Zn", "Zn", "Zn", "Zn", "Zn", "O", "O", "O", "O", "O", "O", "O", "Zn", "Zn", "Zn", "Zn", "Zn", "Zn", "Zn", "O", "O", "O", "O", "O", "O", "O", "Ni", "Ni", "Ni", "Si", "Si", "Si", "Si", "Ni", "Ni", "Ni", "Ni", "Ni", "Ni", "Si", "Si", "Si", "Ni", "Ni", "Ni", "Si", "Si", "Si", "Ni", "Ni", "Ni", "Ni", "Ni", "Ni", "Ni", "Ni", "Ni", "Si", "Si", "Si", "Ni", "Ni", "Ni", "Ni", "Ni", "Ni", "Ni", "Ni", "Ni", "Si", "Si", "Si", "Ni", "Ni", "Ni", "Ni", "Ni", "Ni", "Ni", "Ni", "Ni"], "cartesian_positions_angstrom": [[-0.012, 0.936, -15.204], [-4.047, 2.366, -15.204], [-0.792, 5.146, -15.204], [-1.613, 2.818, -15.165], [0.005, 7.492, -15.158], [0.842, 3.297, -15.152], [-3.263, 4.705, -15.151], [4.048, 6.056, -15.152], [-2.409, 7.027, -15.141], [1.61, 5.635, -15.142], [-5.672, 4.201, -15.142], [3.244, 3.752, -15.09], [-2.152, 5.598, -13.27], [1.062, 1.89, -13.27], [2.722, 6.57, -13.271], [-2.955, 3.237, -13.192], [-0.584, 3.764, -13.191], [-1.314, 1.448, -13.191], [-1.277, 8.024, -13.125], [-5.374, 2.723, -13.126], [0.18, 6.118, -13.127], [1.889, 4.272, -13.062], [4.364, 4.663, -13.061], [-4.631, 5.128, -13.06], [5.628, 5.788, -11.162], [0.28, 4.802, -11.164], [-4.286, 3.466, -11.162], [-1.619, 2.817, -10.978], [-0.0, 7.492, -10.912], [1.866, 2.64, -10.921], [2.962, 5.499, -10.918], [-3.21, 5.922, -10.921], [-6.14, 3.383, -10.171], [-1.468, 7.033, -10.17], [1.133, 6.449, -10.173], [0.156, 3.253, -10.045], [-2.883, 4.134, -10.044], [-2.127, 1.065, -10.044], [3.239, 3.753, -10.001], [0.02, 3.678, -8.12], [-1.687, 0.96, -8.12], [-3.187, 3.798, -8.121], [-6.45, 3.708, -8.138], [1.573, 6.548, -8.139], [-1.599, 6.595, -8.14], [3.24, 3.747, -8.043], [-0.03, 5.576, -7.548], [-4.805, 2.806, -7.549], [-0.019, 0.055, -7.547], [-3.194, 5.673, -7.494], [1.647, 2.747, -7.494], [3.171, 5.627, -7.494], [-1.618, 2.813, -7.479], [-4.846, 2.807, -5.545], [-3.225, 5.624, -5.511], [-1.619, 2.809, -5.51], [-0.007, 5.604, -5.546], [-0.005, 0.015, -5.545], [1.622, 2.791, -5.51], [3.222, 5.62, -5.511], [-6.472, 3.726, -4.915], [3.239, 3.744, -4.909], [-3.241, 3.751, -4.909], [-1.606, 6.563, -4.914], [-1.624, 0.933, -4.909], [0.008, 3.743, -4.909], [1.601, 6.554, -4.915], [-6.478, 3.74, -2.929], [3.239, 3.74, -2.929], [-3.239, 3.74, -2.929], [-1.619, 6.545, -2.929], [-1.619, 0.935, -2.929], [0.0, 3.74, -2.929], [1.619, 6.545, -2.929], [-4.858, 2.805, -2.296], [-3.239, 5.61, -2.296], [-1.619, 2.805, -2.296], [0.0, 5.61, -2.296], [0.0, 0.0, -2.296], [1.619, 2.805, -2.296], [3.239, 5.61, -2.296], [-4.858, 2.805, -0.316], [-3.239, 5.61, -0.316], [-1.619, 2.805, -0.316], [0.0, 5.61, -0.316], [0.0, 0.0, -0.316], [1.619, 2.805, -0.316], [3.239, 5.61, -0.316], [-6.478, 3.74, 0.316], [3.239, 3.74, 0.316], [-3.239, 3.74, 0.316], [-1.619, 6.545, 0.316], [-1.619, 0.935, 0.316], [0.0, 3.74, 0.316], [1.619, 6.545, 0.316], [-6.478, 3.74, 2.296], [3.239, 3.74, 2.296], [-3.239, 3.74, 2.296], [-1.619, 6.545, 2.296], [-1.619, 0.935, 2.296], [0.0, 3.74, 2.296], [1.619, 6.545, 2.296], [-4.858, 2.805, 2.929], [-3.239, 5.61, 2.929], [-1.619, 2.805, 2.929], [0.0, 5.61, 2.929], [0.0, 0.0, 2.929], [1.619, 2.805, 2.929], [3.239, 5.61, 2.929], [-4.85, 2.816, 4.886], [-3.24, 5.606, 4.901], [-1.628, 2.795, 4.881], [-0.019, 5.606, 4.886], [0.008, -0.008, 4.881], [1.617, 2.81, 4.881], [3.246, 5.59, 4.886], [-6.477, 3.746, 5.551], [3.23, 3.729, 5.573], [-3.229, 3.733, 5.574], [-1.622, 6.552, 5.575], [-1.612, 0.926, 5.551], [-0.01, 3.733, 5.55], [1.618, 6.541, 5.5], [1.618, 6.537, 7.428], [-0.024, 3.704, 7.489], [-1.585, 0.921, 7.49], [-6.493, 3.765, 7.49], [-3.201, 3.73, 7.534], [-1.638, 6.572, 7.535], [3.215, 3.699, 7.533], [0.02, 5.592, 8.115], [3.236, 5.627, 8.115], [-4.88, 2.785, 8.114], [-3.24, 5.603, 8.152], [-1.597, 2.754, 8.246], [1.568, 2.8, 8.247], [0.025, 0.035, 8.249], [-0.042, 5.595, 10.022], [3.263, 5.56, 10.021], [-4.838, 2.829, 10.021], [-3.24, 5.596, 10.142], [-1.636, 2.655, 10.206], [1.509, 2.876, 10.206], [-7.967, 2.845, 10.209], [-1.58, 6.581, 10.587], [-3.215, 3.668, 10.586], [3.175, 3.737, 10.588], [1.622, 6.532, 10.827], [-6.331, 3.804, 10.983], [-1.624, 0.759, 10.984], [-0.138, 3.813, 10.984], [-1.918, 6.45, 12.5], [3.465, 3.517, 12.501], [-3.166, 4.026, 12.502], [1.618, 6.528, 12.501], [-5.574, 4.098, 12.553], [4.727, 5.567, 12.553], [-0.774, 4.321, 12.552], [-5.072, 2.417, 14.067], [3.022, 5.97, 14.068], [0.432, 5.596, 14.069], [-1.065, 0.96, 14.372], [-0.245, 3.227, 14.373], [1.309, 1.382, 14.373], [-1.068, 7.536, 14.379], [-2.642, 2.751, 14.379], [2.098, 3.702, 14.38], [-1.967, 5.024, 14.428], [4.721, 4.18, 14.43], [-4.373, 4.785, 14.428], [1.621, 6.533, 16.267], [-3.237, 5.598, 16.392], [0.002, 1.859, 16.403], [0.817, 4.258, 16.307], [-4.043, 3.251, 16.282], [5.68, 5.168, 16.396], [3.227, 4.661, 16.283], [-1.594, 3.698, 16.395], [-6.428, 2.755, 16.309], [2.389, 2.317, 16.396], [-2.488, 1.366, 16.308], [-0.806, 6.076, 16.284], [-5.392, 3.722, 18.336], [4.311, 5.596, 18.336], [-0.536, 4.671, 18.336], [0.27, 6.98, 18.314], [3.505, 3.271, 18.329], [-1.37, 2.29, 18.334], [-3.798, 1.865, 18.313], [-2.151, 6.528, 18.329], [1.057, 2.826, 18.335], [1.903, 5.142, 18.313], [-2.98, 4.188, 18.329], [0.307, 0.457, 18.336], [2.155, 3.738, 20.304], [-2.706, 2.784, 20.304], [-1.068, 7.465, 20.304], [1.348, 1.392, 20.314], [2.965, 6.079, 20.324], [-1.885, 5.146, 20.316], [-4.309, 4.647, 20.317], [-1.081, 0.919, 20.314], [0.551, 5.589, 20.324], [-5.143, 2.316, 20.324], [4.568, 4.192, 20.317], [-0.275, 3.26, 20.313]]}, "structure_relaxed_in_r2scan": {"lattice_angstrom": [[6.478, 5.61, 0.0], [-8.097, 2.805, 0.0], [-1.621, 2.772, 37.472]], "species": ["Ni", "Ni", "Ni", "Si", "Si", "Ni", "Ni", "Ni", "Ni", "Ni", "Ni", "Si", "Si", "Si", "Si", "Ni", "Ni", "Ni", "Ni", "Ni", "Ni", "Ni", "Ni", "Ni", "Zn", "Zn", "Zn", "Zn", "Si", "Zn", "Zn", "Zn", "O", "O", "O", "O", "O", "O", "O", "Zn", "Zn", "Zn", "Zn", "Zn", "Zn", "Zn", "O", "O", "O", "O", "O", "O", "O", "Zn", "Zn", "Zn", "Zn", "Zn", "Zn", "Zn", "O", "O", "O", "O", "O", "O", "O", "Zn", "Zn", "Zn", "Zn", "Zn", "Zn", "Zn", "O", "O", "O", "O", "O", "O", "O", "Zn", "Zn", "Zn", "Zn", "Zn", "Zn", "Zn", "O", "O", "O", "O", "O", "O", "O", "Zn", "Zn", "Zn", "Zn", "Zn", "Zn", "Zn", "O", "O", "O", "O", "O", "O", "O", "Zn", "Zn", "Zn", "Zn", "Zn", "Zn", "Zn", "O", "O", "O", "O", "O", "O", "O", "Zn", "Zn", "Zn", "Zn", "Zn", "Zn", "Zn", "O", "O", "O", "O", "O", "O", "O", "Zn", "Zn", "Zn", "Zn", "Zn", "Zn", "Zn", "O", "O", "O", "O", "O", "O", "O", "Ni", "Ni", "Ni", "Si", "Si", "Si", "Si", "Ni", "Ni", "Ni", "Ni", "Ni", "Ni", "Si", "Si", "Si", "Ni", "Ni", "Ni", "Si", "Si", "Si", "Ni", "Ni", "Ni", "Ni", "Ni", "Ni", "Ni", "Ni", "Ni", "Si", "Si", "Si", "Ni", "Ni", "Ni", "Ni", "Ni", "Ni", "Ni", "Ni", "Ni", "Si", "Si", "Si", "Ni", "Ni", "Ni", "Ni", "Ni", "Ni", "Ni", "Ni", "Ni"], "cartesian_positions_angstrom": [[-0.024, 0.942, -15.209], [-4.04, 2.379, -15.207], [-0.789, 5.137, -15.209], [-1.617, 2.819, -15.147], [0.0, 7.492, -15.145], [0.855, 3.314, -15.155], [-3.282, 4.712, -15.151], [4.051, 6.041, -15.154], [-2.403, 7.038, -15.141], [1.6, 5.642, -15.138], [-5.671, 4.192, -15.14], [3.241, 3.753, -15.05], [-2.161, 5.592, -13.316], [1.059, 1.895, -13.315], [2.73, 6.563, -13.314], [-2.951, 3.234, -13.17], [-0.582, 3.753, -13.174], [-1.316, 1.446, -13.173], [-1.27, 8.033, -13.11], [-5.366, 2.703, -13.11], [0.162, 6.11, -13.112], [1.89, 4.282, -13.037], [4.38, 4.65, -13.036], [-4.646, 5.112, -13.036], [5.626, 5.77, -11.163], [0.296, 4.802, -11.164], [-4.3, 3.477, -11.162], [-1.618, 2.813, -11.005], [0.0, 7.487, -10.956], [1.876, 2.651, -10.955], [2.972, 5.477, -10.955], [-3.225, 5.921, -10.956], [-6.154, 3.377, -10.17], [-1.458, 7.015, -10.168], [1.14, 6.458, -10.17], [0.158, 3.249, -10.044], [-2.884, 4.134, -10.044], [-2.129, 1.055, -10.044], [3.24, 3.748, -9.987], [0.021, 3.674, -8.136], [-1.691, 0.958, -8.136], [-3.186, 3.799, -8.137], [-6.452, 3.706, -8.174], [1.574, 6.548, -8.175], [-1.597, 6.591, -8.174], [3.24, 3.745, -8.05], [-0.03, 5.572, -7.544], [-4.805, 2.805, -7.545], [-0.021, 0.054, -7.544], [-3.188, 5.675, -7.485], [1.647, 2.737, -7.485], [3.163, 5.629, -7.485], [-1.619, 2.81, -7.471], [-4.847, 2.806, -5.558], [-3.222, 5.626, -5.517], [-1.619, 2.808, -5.515], [-0.006, 5.604, -5.558], [-0.004, 0.013, -5.558], [1.623, 2.788, -5.517], [3.22, 5.621, -5.517], [-6.472, 3.722, -4.906], [3.239, 3.743, -4.902], [-3.242, 3.75, -4.902], [-1.604, 6.562, -4.906], [-1.624, 0.931, -4.902], [0.009, 3.742, -4.902], [1.599, 6.554, -4.906], [-6.478, 3.74, -2.929], [3.239, 3.74, -2.929], [-3.239, 3.74, -2.929], [-1.619, 6.545, -2.929], [-1.619, 0.935, -2.929], [0.0, 3.74, -2.929], [1.619, 6.545, -2.929], [-4.858, 2.805, -2.296], [-3.239, 5.61, -2.296], [-1.619, 2.805, -2.296], [0.0, 5.61, -2.296], [0.0, 0.0, -2.296], [1.619, 2.805, -2.296], [3.239, 5.61, -2.296], [-4.858, 2.805, -0.316], [-3.239, 5.61, -0.316], [-1.619, 2.805, -0.316], [0.0, 5.61, -0.316], [0.0, 0.0, -0.316], [1.619, 2.805, -0.316], [3.239, 5.61, -0.316], [-6.478, 3.74, 0.316], [3.239, 3.74, 0.316], [-3.239, 3.74, 0.316], [-1.619, 6.545, 0.316], [-1.619, 0.935, 0.316], [0.0, 3.74, 0.316], [1.619, 6.545, 0.316], [-6.478, 3.74, 2.296], [3.239, 3.74, 2.296], [-3.239, 3.74, 2.296], [-1.619, 6.545, 2.296], [-1.619, 0.935, 2.296], [0.0, 3.74, 2.296], [1.619, 6.545, 2.296], [-4.858, 2.805, 2.929], [-3.239, 5.61, 2.929], [-1.619, 2.805, 2.929], [0.0, 5.61, 2.929], [0.0, 0.0, 2.929], [1.619, 2.805, 2.929], [3.239, 5.61, 2.929], [-4.85, 2.815, 4.894], [-3.24, 5.604, 4.909], [-1.628, 2.794, 4.89], [-0.02, 5.604, 4.894], [0.007, -0.009, 4.89], [1.617, 2.807, 4.89], [3.247, 5.588, 4.894], [-6.479, 3.742, 5.54], [3.23, 3.726, 5.566], [-3.23, 3.732, 5.566], [-1.624, 6.549, 5.567], [-1.613, 0.924, 5.54], [-0.009, 3.73, 5.539], [1.618, 6.539, 5.488], [1.619, 6.538, 7.425], [-0.022, 3.706, 7.488], [-1.586, 0.923, 7.489], [-6.491, 3.764, 7.489], [-3.201, 3.732, 7.535], [-1.64, 6.572, 7.536], [3.217, 3.7, 7.535], [0.02, 5.593, 8.107], [3.236, 5.625, 8.11], [-4.878, 2.784, 8.109], [-3.241, 5.603, 8.165], [-1.597, 2.757, 8.235], [1.571, 2.798, 8.236], [0.023, 0.033, 8.238], [-0.041, 5.608, 10.012], [3.247, 5.559, 10.014], [-4.829, 2.817, 10.014], [-3.243, 5.597, 10.153], [-1.632, 2.661, 10.191], [1.508, 2.868, 10.192], [-7.977, 2.848, 10.194], [-1.574, 6.585, 10.607], [-3.216, 3.658, 10.61], [3.164, 3.742, 10.612], [1.616, 6.53, 10.854], [-6.31, 3.801, 10.982], [-1.64, 0.744, 10.982], [-0.149, 3.835, 10.983], [-1.972, 6.492, 12.527], [3.442, 3.451, 12.53], [-3.102, 4.054, 12.527], [1.611, 6.524, 12.534], [-5.595, 4.102, 12.557], [4.75, 5.583, 12.557], [-0.765, 4.312, 12.556], [-5.074, 2.403, 14.1], [3.014, 5.972, 14.092], [0.439, 5.6, 14.104], [-1.091, 0.976, 14.381], [-0.217, 3.241, 14.373], [1.309, 1.347, 14.375], [-1.091, 7.512, 14.428], [-2.649, 2.772, 14.424], [2.114, 3.689, 14.427], [-1.95, 5.029, 14.434], [4.699, 4.195, 14.432], [-4.377, 4.759, 14.431], [1.616, 6.526, 16.285], [-3.24, 5.594, 16.398], [0.0, 1.853, 16.405], [0.819, 4.266, 16.326], [-4.045, 3.258, 16.294], [5.682, 5.177, 16.403], [3.235, 4.653, 16.295], [-1.584, 3.682, 16.401], [-6.416, 2.739, 16.325], [2.378, 2.303, 16.402], [-2.507, 1.35, 16.322], [-0.813, 6.059, 16.298], [-5.393, 3.72, 18.375], [4.313, 5.587, 18.373], [-0.543, 4.663, 18.374], [0.266, 6.956, 18.322], [3.504, 3.255, 18.327], [-1.373, 2.272, 18.334], [-3.813, 1.874, 18.321], [-2.159, 6.529, 18.329], [1.049, 2.83, 18.336], [1.923, 5.144, 18.322], [-2.97, 4.189, 18.328], [0.32, 0.456, 18.335], [2.155, 3.726, 20.295], [-2.702, 2.782, 20.294], [-1.076, 7.463, 20.294], [1.35, 1.397, 20.324], [2.968, 6.09, 20.342], [-1.884, 5.157, 20.328], [-4.296, 4.636, 20.327], [-1.07, 0.91, 20.322], [0.567, 5.576, 20.341], [-5.157, 2.3, 20.341], [4.556, 4.178, 20.327], [-0.284, 3.248, 20.321]]}}], "notes_on_the_results": {"notes": ["at electron barriers under 0.37 eV the Fermi level is inside r²SCAN's own conduction band, whose electrons may hold the barrier up", "the search could add or remove atoms at the chemical potentials given, as if from a reservoir, and the interface energy includes what that gained; had the two crystals been their only source, with pure elements left over, the same cells would give 1.91 J/m², or less if those elements reacted in turn"]}, "run_times": ["structure search with the learned potential PET-MAD (206 atoms): 993 s on 16 vCPUs (AMD EPYC).", "r²SCAN relaxation in our DFT code (206 atoms): 563 s on 16 vCPUs (Intel Xeon).", "r²SCAN single point in our DFT code (206 atoms): 2,461 s on 16 vCPUs (Intel Xeon)."]}